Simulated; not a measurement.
{"formula": "Sr2RhTiO6", "space_group": "C2/m", "property": "band gap", "method": {"name": "HSE06, without phonons or spin–orbit coupling", "program": "dft", "known_error": "In our tests HSE06 and r²SCAN disagreed on which magnets are half-metals, as on Co₂MnSi and Co₂FeSi, and we have no test of one spin's gap against measurement."}, "notes": ["HSE06 exaggerates a metal's splitting of the spins, and can make a half-metal of one that really has no such gap, or no moments.", "The calculation keeps the crystal's symmetry, so it could miss a gap that needs orbitals or charges to order, or atoms to pair.", "Spin–orbit coupling, which is left out, can open a gap in a partly filled 4d or 5d shell.", "An atomic sphere holds only a third to three quarters of a 4d or 5d ion's spin.", "The remaining notes are on the crystal's structure and ground state.", "Without a U, r²SCAN can turn an insulating oxide or halide with moments into a metal.", "r²SCAN can give a metal moments that are too large, or that the real one lacks, and can choose the wrong order."], "caution": "The crystal's structure or ground state is in some doubt; see the notes after the results.", "structure": {"cell": {"a": 9.573, "b": 5.521, "c": 5.541, "beta": 125.37}, "sites": [["Sr", "4i", 0.2501, 0, 0.7507], ["Rh", "2a", 0, 0, 0], ["Ti", "2d", 0, 0.5, 0.5], ["O", "4i", 0.2523, 0, 0.2827], ["O", "8j", 0.0155, 0.252, 0.7633]], "relaxed_in": "r²SCAN", "starting_structure": "a calculated one, made by putting other elements into a structure from the Materials Project or the Crystallography Open Database and relaxing it with the learned potential PET-OMat"}, "values": {"band_gap_eV": 0.0, "gap_of_one_spin_eV": 2.78, "sizes_of_the_largest_moments_within_atomic_spheres_μB": {"Rh": 0.56}}, "ground_state": {"method": "r²SCAN", "program": "dft", "energy_above_hull_meV_per_atom": 0, "band_gap_eV": 0.0, "magnetic_order": "ferromagnetic"}, "notes_on_the_results": {"notes": ["The bands touch, cross or nearly do, so any gap is under 0.05 eV.", "The band edges aren't followed once the gap has closed, so how far the bands overlap or have crossed is unknown.", "It is a half-metal in HSE06: the majority spin has a gap of 2.78 eV, with the Fermi level about 0.3 eV above the gap's lower edge.", "In r²SCAN it is a half-metal too.", "The remaining notes are on the crystal's structure and ground state.", "The ground state leaves out spin–orbit coupling, which is strong on Rh, and can change or remove the moments, and with them the order and any gap."]}, "run_times": {"this_property": ["HSE06 single point with band energies, 2 runs (10 atoms, 5×5×5 k-mesh, bands at 9 k-points, spin-polarised): 59 to 74 s each on 16 vCPUs (AMD EPYC).", "PBEsol+U single point (10 atoms, 3×3×3 k-mesh, spin-polarised): 7 s on 4 vCPUs (AMD EPYC).", "PBEsol+U search for the lowest filling of the orbitals (10 atoms, 3×3×3 k-mesh, spin-polarised, light settings): 37 s on 4 vCPUs (AMD EPYC).", "PBEsol+U single point, 3 runs (10 atoms, 3×3×3 k-mesh, spin-polarised): 8 to 52 s each on 4 vCPUs (AMD EPYC), summing to 97 s.", "Together these used 45 vCPU-minutes."]}}